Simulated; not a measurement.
{"formula": "Ca2Ag3Al5", "space_group": "P-4m2", "property": "orbital make-up of the electronic states", "method": {"name": "r²SCAN, with Löwdin's projections of the states", "program": "our DFT code", "known_error": "In our tests on 61 crystals, our DFT code and VASP agreed within 0.05 eV on a centre and 1 point on a share nine times in ten, but another choice of orbitals often changes a share by 10 to 60% of itself, and typically moves a centre by 0.1 eV, or by 0.3 for an early metal's d and 0.7 for a metal's p."}, "notes": ["Our DFT code projects the states on free atoms' orbitals, made orthogonal by Löwdin's method, and our own script averages over energy, so counts and shares are approximate.", "A shell's centre is the mean energy of the middle 80% of its filled states, over all its element's atoms, and its marks are the means around their 10% and 90% points. Its count includes its share of the bonds, so a formally empty shell has one too.", "Energies are from the Fermi level, and states are counted down to −12 eV, or −17 for Al 3p. A shell may have gaps between its marks, so its centre is a mean and needn't be a level. Weight in a distant band can pull a mark far out, and the centre too.", "Densities of states are of both spins, and are converged to about 5%, except beside narrow peaks and in dips. Those at the Fermi level are averaged over about 0.1 eV, so beside a steep edge they take in its tail.", "The rest of the states lies in shells that aren't named, such as most elements' outer s, or in no orbital, as between the atoms. Most metals' empty p shells aren't projected on, so their neighbours' counts and shares take in part of that weight.", "The empty d shell of Ca is projected on for the shares, and not for the counts.", "The d shell of Ca is wide enough to take in part of the neighbours' states, so its weight at the Fermi level can be too high."], "values": {"filled_shells": {"Ag 4d": {"electrons_per_atom": 9.8, "centre_eV": -5.27, "lower_mark_eV": -6.1, "upper_mark_eV": -4.1}, "Al 3p": {"electrons_per_atom": 2.5, "centre_eV": -3.01, "lower_mark_eV": -6.8, "upper_mark_eV": -0.5}}, "states_at_the_fermi_level_per_eV_per_atom": 0.42, "mean_states_per_eV_per_atom_in_ranges_from_the_fermi_level": {"−1.5 to 0 eV": 0.35, "−0.3 to 0 eV": 0.4, "0 to 0.3 eV": 0.38, "0 to 1.5 eV": 0.36}, "shares_at_the_fermi_level_percent": {"Al 3p": 47, "Ca 3d": 19, "Ag 4d": 4, "the rest": 29}, "states_at_the_fermi_level_per_eV_per_atom_of_its_element": {"Ca 3d": 0.4, "Ag 4d": 0.053, "Al 3p": 0.39}}, "structure": {"cell": {"a": 4.135, "c": 12.16}, "sites": [["Ca", "2g", 0, 0.5, 0.2477], ["Ag", "1a", 0, 0, 0], ["Ag", "2g", 0, 0.5, 0.8495], ["Al", "1b", 0.5, 0.5, 0], ["Al", "1c", 0.5, 0.5, 0.5], ["Al", "1d", 0, 0, 0.5], ["Al", "2g", 0, 0.5, 0.6393]], "relaxed_in": "r²SCAN", "starting_structure": "a calculated one from the Alexandria database"}, "ground_state": {"method": "r²SCAN", "program": "our DFT code", "energy_above_hull_meV_per_atom": 101, "magnetic_order": "none"}, "notes_on_the_results": {"notes": ["Within 1.5 eV of the Fermi level the density of states, per eV and atom and averaged over about 0.1 eV, is highest (0.46) at +1.20 eV. Within 1.5 eV of the Fermi level it is lowest (0.27) at −1.05 eV."]}, "run_times": {"this_property": ["Our DFT code, r²SCAN single point with density of states, 2 runs (10 atoms, 243 k-points, 1,536-point k-mesh for the density of states): 31 s each on 16 vCPUs (Intel Xeon).", "Of these, the runs added for the analysis of the shells (methods run: r²SCAN) used 8.3 vCPU-minutes.", "Of these, the runs added for the analysis of the Fermi level (methods run: r²SCAN) used 8.3 vCPU-minutes.", "A calculation may also rest on runs that weren't added for it."]}}